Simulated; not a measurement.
{"formula": "La2ScPt7P3", "space_group": "I-4m2", "property": "electric field gradients and quadrupole couplings", "method": {"name": "r²SCAN", "program": "dft", "known_error": "In our tests on 74 crystals, 83 quadrupole couplings of various elements lay typically 10% from the measured ones, and within 25% four times in five, though small ones can be far off."}, "notes": ["Spin–orbit coupling is left out, which can move the gradients at and beside Pt. In our tests it moved some heavy elements' by next to nothing, and Bi's in Bi₂Se₃ by over half."], "caution": "Some of these results are doubtful; see the notes after them.", "values": {"sites": null}, "structure": {"cell": {"a": 4.142, "c": 27.122}, "sites": [["La", "4e", 0, 0, 0.1656], ["Sc", "2a", 0, 0, 0], ["Pt", "2b", 0, 0, 0.5], ["Pt", "4e", 0, 0, 0.2918], ["Pt", "4f", 0, 0.5, 0.0718], ["Pt", "4f", 0, 0.5, 0.5725], ["P", "2c", 0, 0.5, 0.25], ["P", "4e", 0, 0, 0.3813]], "relaxed_in": "r²SCAN", "starting_structure": "a guess, made by putting other elements into another crystal's structure, and relaxing or resizing it with learned potentials"}, "ground_state": {"method": "r²SCAN", "program": "dft", "energy_above_hull_meV_per_atom": 0, "magnetic_order": "none"}, "notes_on_the_results": {"notes": ["The gradients are for atoms at rest. Vzz is the tensor's principal value of largest size, in 10²¹ V/m², and η its asymmetry. C_Q is the size of eQVzz/h, for ⁴⁵Sc, which has spin 7/2 and Q = −220 mb (Stone, IAEA, INDC(NDS)-0833, 2021). A site's number counts its element's sites in the structure's order. None is given as a value, since a gradient at Sc didn't settle.", "The gradient at Sc didn't settle, since its Vzz of about −0.12 changes by 0.06 on a coarser mesh of k-points.", "Vzz at other sites: La +4.47, Pt1 −4.11, Pt2 +50.7, Pt3 −4.65, Pt4 −4.69, P1 +0.52, P2 +1.95. Vzz at Pt is unsure, since it's what is left of large parts that cancel, on which our codes have disagreed.", "At another element's site that isn't called unsure, a coarser mesh of k-points may change the gradient by up to a quarter, or by 0.04 × 10²¹ V/m² where it is small."]}, "run_times": {"this_property": ["r²SCAN single point with electric field gradients (13 atoms, 1,125 k-points): 25 s on 16 vCPUs (AMD EPYC).", "r²SCAN single point with electric field gradients (13 atoms, 400 k-points): 41 s on 4 vCPUs (AMD EPYC).", "Together these used 9.4 vCPU-minutes."]}}